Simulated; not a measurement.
{"formula": "YPt3Al9", "space_group": "R32", "property": "relaxed structure and formation energy", "method": {"name": "r²SCAN", "program": "dft", "known_error": "On alloys and other crystals with few anions or none in our tests, it missed measured formation enthalpies by 0.05 eV per atom and volumes by 1.5% on average. Its competing phases and elements may have used any of our builds. Put on one zero, their energies agreed within 0.13 meV per atom in nine of ten, but about one magnetic run in fifty ended in another state."}, "notes": ["A learned potential took the relaxation's first steps, and DFT finished it. No distortion of lower symmetry was looked for, except any that an order of spins or orbitals brings, so the crystal may be unstable against one.", "The values with spin–orbit coupling rest on a further run, with no atom moved. All the others leave it out.", "The hull is built from a list of measured and predicted phases of these elements, in the same method. Most of those were relaxed by a learned potential and then loosely by DFT, which in a few left the potential's cell as it was.", "In our tests the cohesive energies of 22 transition metals missed by 0.4 eV per atom on average, and a compound carries its elements' errors in proportion.", "The states at the Fermi level are averaged over about 0.1 eV.", "A label such as Al1 counts that element's sites, in the structure's order.", "The formation energy is relative to hcp Y (ferromagnetic in r²SCAN, unlike the real metal; the moments lower that metal by about 40 meV per Y atom), fcc Pt and fcc Al.", "Our list of phases has no other structure of this formula, so none was compared."], "structure": {"cell": {"a": 7.468, "c": 28.26}, "sites": [["Y", "6c", 0, 0, 0.1669], ["Pt", "18f", 0, 0.3411, 0.5815], ["Al", "6c", 0, 0, 0.0507], ["Al", "6c", 0, 0, 0.2832], ["Al", "6c", 0, 0, 0.385], ["Al", "9d", 0.3329, 0, 0], ["Al", "9e", 0.2041, 0, 0.5], ["Al", "18f", -0.0001, 0.6719, 0.4357]], "relaxed_in": "r²SCAN", "before_relaxation": {"source": "a guess, made by putting other elements into a known structure and scaling its cell", "space_group": "R32", "cell": {"a": 7.48, "c": 28.187}, "sites": [["Y", "6c", 0, 0, 0.1668], ["Pt", "18f", 0.0001, 0.3396, 0.5818], ["Al", "6c", 0, 0, 0.0516], ["Al", "6c", 0, 0, 0.2822], ["Al", "6c", 0, 0, 0.3866], ["Al", "9d", 0.3341, 0, 0], ["Al", "9e", 0.2085, 0, 0.5], ["Al", "18f", 0, 0.6703, 0.4321]]}}, "values": {"formation_energy_eV_per_atom": -0.887, "energy_above_hull_meV_per_atom": 0, "cohesive_energy_eV_per_atom": 5.0, "band_gap_eV": 0.0, "states_at_fermi_level_per_eV_per_atom": 0.14, "unenhanced_sommerfeld_coefficient_mJ_per_K2_per_mol_of_atoms": 0.33, "density_g_per_cm3": 6.69, "volume_Å3_per_atom": 17.5, "magnetic_order": "none", "formation_energy_with_spin_orbit_eV_per_atom": -0.885, "band_gap_with_spin_orbit_eV": 0.0, "states_at_fermi_level_with_spin_orbit_per_eV_per_atom": 0.14, "dimensions_of_bonding": 3, "is_polar": false, "nearest_neighbours_Å": {"Pt–Al": 2.41, "Y–Al": 3.09}, "neighbours": {"Y": "11 Al at 3.09 to 3.29 Å and 6 Pt at 3.37 Å", "Pt": "8 Al at 2.41 to 2.72 Å and 2 Y at 3.37 Å", "Al1 and Al2": "3 Pt at 2.65 Å, 7 Al at 2.87 to 2.91 Å and 1 Y at 3.28 to 3.29 Å", "Al3": "3 Pt at 2.72 Å and 7 Al (3 at 2.84, 1 at 2.88 and 3 at 2.89 Å)", "Al4": "2 Pt at 2.41 Å (179° apart) and 6 Al (4 at 2.87 and 2 at 2.89 Å)", "Al5": "2 Pt at 2.52 Å, 6 Al (2 at 2.64 and 4 at 2.81 Å) and 2 Y at 3.09 Å", "Al6": "3 Pt (1 at 2.52 and 2 at 2.55 Å), 5 Al at 2.81 to 2.91 Å and 2 Y at 3.09 and 3.10 Å"}, "lowest_mixture_of_other_formulas": [{"formula": "Y4Pt9Al24", "space_group": "P-1", "share_of_atoms": 0.712, "formation_energy_eV_per_atom": -0.993, "structure_is_by_analogy": true}, {"formula": "Pt8Al21", "space_group": "I4_1/a", "share_of_atoms": 0.209, "formation_energy_eV_per_atom": -0.809, "structure_is_from": "the Materials Project"}, {"formula": "Al", "share_of_atoms": 0.079}], "energy_above_that_mixture_meV_per_atom": -11}, "notes_on_the_results": {"notes": ["No lower state came from starting with parallel spins."]}, "run_times": {"relaxation_and_ground_state": ["The learned potential PET-MAD, first guess at the structure, which DFT may not use (26 atoms): 17 s on 4 vCPUs (AMD EPYC).", "r²SCAN single point (26 atoms, 25 k-points, spin-polarised): 30 s on 4 vCPUs (Intel Xeon).", "r²SCAN single point, 4 runs (26 atoms): from 6 s (108 k-points, light settings) to 22 s (196 k-points) on 16 vCPUs, summing to 54 s.", "r²SCAN relaxation (26 atoms, 108 k-points, 6 steps): 12 s on 16 vCPUs (AMD EPYC).", "r²SCAN single point with band energies (26 atoms, 108 k-points, bands at 90 k-points): 19 s on 16 vCPUs (AMD EPYC).", "r²SCAN single point with density of states (26 atoms, 49 k-points, 392-point k-mesh for the density of states): 22 s on 16 vCPUs (Intel Xeon).", "r²SCAN+SOC single point with density of states (26 atoms, 49 k-points, 392-point k-mesh for the density of states): 92 s on 16 vCPUs (Intel Xeon).", "Together these used 56 vCPU-minutes."]}}